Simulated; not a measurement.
{"formula": "Pd2HfAl", "space_group": "Fm-3m", "property": "sound speeds, the Debye temperature, and rough estimates of the thermal conductivity", "method": {"name": "Christoffel's equation for sound, starting from the crystal as relaxed in vdW-DF3-opt2", "program": "VASP 6.6.1", "run_in": "vdW-DF3-opt2", "by_quantity": ["Debye temperature, longitudinal speed of sound, transverse speed of sound: vdW-DF3-opt2, from the elastic constants"], "in_general": "The elastic constants, from strained cells in the ground state's own method, give the speeds and the Debye temperature. Cahill's model gives the conductivity of a glass, and Slack's formula a rough one for the crystal, with no scattering calculated and the anharmonicity guessed from Poisson's ratio. In our test on 51 measured crystals, with r²SCAN's elastic constants, Slack's was typically off by a factor of 2.6, either way. The ground state's own program gives the stresses. Our own scripts fit the elastic constants to them, and apply the published formulas."}, "caution": "Some of these results are doubtful; see the notes after them.", "structure": {"cell": {"a": 6.383}, "sites": [["Pd", "8c", 0.25, 0.25, 0.25], ["Hf", "4a", 0, 0, 0], ["Al", "4b", 0.5, 0.5, 0.5]], "relaxed_in": "vdW-DF3-opt2", "starting_structure": "a calculated one from the Materials Project"}, "values": {"longitudinal_sound_speed_of_a_polycrystal_in_km/s": 4.23, "shear_sound_speed_of_a_polycrystal_in_km/s": 1.34, "Debye_mean_of_the_sound_speeds_in_km/s": 1.53, "highest_sound_speed_in_any_direction_in_km/s": 4.26, "lowest_sound_speed_in_any_direction_in_km/s": 1.24, "acoustic_impedance_of_a_polycrystal_in_MRayl": 45.2, "Debye_temperature_from_the_elastic_constants_in_K": 179, "least_lattice_thermal_conductivity_at_300_K_by_Cahill's_model_in_W/(m_K)": 0.56, "lattice_thermal_conductivity_at_300_K_by_Slack's_formula_in_W/(m_K)": null}, "notes_on_the_results": {"notes": ["Sound, from the elastic constants by VASP's vdW-DF3-opt2: in a polycrystal 4.23 km/s lengthwise and 1.34 in shear, from a bulk modulus of 166 GPa, a shear modulus of 19.2 GPa and a density of 10.69 g/cm³. Its acoustic impedance is 45.2 MRayl.", "The three waves' speeds in km/s are 4.19, 1.42 and 1.42 along a. Over all directions they range from 1.24 to 4.26.", "Debye temperature: 179 K, from a mean speed of 1.53 km/s, which is over the single crystal's directions and weights the slowest waves most.", "Cahill's model gives 0.56 W/(m K) at 300 K for the conductivity that its lattice would have as a glass, which is roughly the least that it could have.", "In vdW-DF3-opt2 it is a metal, whose electrons carry and scatter heat, so Slack's estimate is left out.", "A strain moves atoms by up to 0.07 Å, so a constant may depend on the strain's size."]}, "run_times": {"this_calculation": ["The learned potential PET-OMat, finite-difference Hessian to precondition DFT's relaxation, 3 runs (4 atoms): 1 to 9 s each on 4 vCPUs (Intel Xeon), summing to 18 s.", "VASP, vdW-DF3-opt2 relaxation in a fixed cell for the elastic constants, 3 runs (4 atoms, 16×16×16 k-mesh): from 54 s (1 step) to 11 min (5 steps) on 16 vCPUs (AMD EPYC), summing to 22 min.", "VASP, vdW-DF3-opt2 single point for the elastic constants (4 atoms, 16×16×16 k-mesh): 48 s on 16 vCPUs (AMD EPYC).", "Together these used 6.0 vCPU-hours."]}}